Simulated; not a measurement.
{"formula": "Rb2YOs3O12", "space_group": "R-3m", "property": "band gap", "method": {"name": "HSE06, without phonons or spin–orbit coupling", "program": "dft", "known_error": "In our tests HSE06 left no gap in two magnets that are measured to have one of about 1 eV or more."}, "notes": ["The calculation keeps the crystal's symmetry, so it could miss a gap that needs orbitals or charges to order, or atoms to pair.", "Spin–orbit coupling, which is left out, can open a gap in a partly filled 4d or 5d shell.", "An atomic sphere holds only a third to three quarters of a 4d or 5d ion's spin.", "The remaining notes are on the crystal's structure and ground state.", "Without a U, r²SCAN can turn an insulating oxide or halide with moments into a metal.", "r²SCAN can give a metal moments that are too large, or that the real one lacks, and can choose the wrong order."], "caution": "Some of these results are doubtful; see the notes after them.", "structure": {"cell": {"a": 7.252, "c": 18.476}, "sites": [["Rb", "6c", 0, 0, 0.3836], ["Y", "3a", 0, 0, 0], ["Os", "9d", 0.5, 0, 0.5], ["O", "18h", 0.1264, 0.8736, 0.176], ["O", "18h", 0.1477, 0.8523, 0.9324]], "relaxed_in": "r²SCAN", "starting_structure": "a calculated one from the Alexandria database"}, "values": {"band_gap_eV": 0.0, "sizes_of_the_largest_moments_within_atomic_spheres_μB": {"Os": 0.28, "O": 0.12}}, "ground_state": {"method": "r²SCAN", "program": "dft", "energy_above_hull_meV_per_atom": 68, "band_gap_eV": 0.0, "band_gap_with_spin_orbit_eV": 0.0, "magnetic_order": "ferromagnetic", "kind_of_order_is_decided_in_this_method": false}, "notes_on_the_results": {"notes": ["Neither spin has a gap at the Fermi level in HSE06.", "HSE06's run for the gap ends with other moments than the ground state's: the net moment per formula unit goes from 1.80 to 2.12 μB.", "The remaining notes are on the crystal's structure and ground state.", "The magnetic order is undecided, since the lowest states are too close to rank with confidence."]}, "run_times": {"this_property": ["HSE06 single point with band energies (18 atoms, 4×4×4 k-mesh, bands at 5 k-points, spin-polarised): 2.2 min on 16 vCPUs (Intel Xeon).", "HSE06 single point with band energies (18 atoms, 4×4×4 k-mesh, bands at 5 k-points, spin-polarised): 99 s on 32 vCPUs (Intel Xeon).", "PBEsol+U single point, 2 runs (18 atoms, 2×2×2 k-mesh, spin-polarised): 6 to 7 s each on 4 vCPUs (Intel Xeon).", "PBEsol+U search for the lowest filling of the orbitals (18 atoms, 2×2×2 k-mesh, spin-polarised, light settings): 5.6 min on 4 vCPUs (Intel Xeon).", "Together these used 1.9 vCPU-hours."]}}